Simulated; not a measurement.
{"formula": "MnSiN2", "space_group": "Pna2_1", "property": "pair of antisites", "of": {"defect": "Mn and Si on each other's sites", "charge": 0}, "method": {"name": "r²SCAN supercell, relaxed in a fixed cell", "program": "dft", "known_error": "It wasn't checked against measurement; in our tests larger cells changed it by up to 0.52 eV, and may change it by more where the two atoms aren't neighbours or leave their sites."}, "notes": ["Two nearby atoms of unlike elements, from among Mn and Si, were exchanged in an antiferromagnetic supercell of 128 atoms that repeats every 12.0 Å, and all atoms were relaxed in the fixed cell.", "Only the neutral defect was calculated, though in a crystal with a gap a charged one may cost less.", "The remaining notes are on the crystal's structure and ground state.", "A real form can lie above another if it is made at high pressure or temperature. DFT can also misrank two forms, as r²SCAN puts rutile above anatase, and hcp Co above bcc.", "r²SCAN can choose the wrong magnetic order, or give one to a crystal that really has none."], "caution": "The crystal's structure or ground state is in some doubt; see the notes after the results.", "structure": {"cell": {"a": 5.234, "b": 6.446, "c": 5.074}, "sites": [["Mn", "4a", 0.077, 0.1252, 0], ["Si", "4a", 0.0692, 0.6249, 0.0028], ["N", "4a", 0.0511, 0.5926, 0.3441], ["N", "4a", 0.1112, 0.1579, 0.413]], "relaxed_in": "r²SCAN", "starting_structure": "a measured one from the Crystallography Open Database"}, "values": {"energy_to_exchange_two_nearby_atoms_eV": 2.67}, "ground_state": {"method": "r²SCAN", "program": "dft", "energy_above_hull_meV_per_atom": 7, "magnetic_order": "antiferromagnetic"}, "notes_on_the_results": {"notes": ["The cheapest pair is Mn–Si (3.22 Å), whose exchange takes 2.67 eV.", "The mean distance to the atoms that were nearest to each site goes from 2.11 to 1.80 Å with Si on Mn's site (4 N) and from 1.74 to 2.03 Å with Mn on Si's site (4 N). The distances that shorten by 0.4 Å or more, to under 3.6 Å, are 1 N–Si from 4.05 to 3.57 Å, 2 N–N from 3.34 to 2.87 Å, 3 N–N from 3.43 to 2.96 Å and 1 N–N from 3.67 to 2.96 Å.", "The exchanged atoms' moments: Mn +3.6 μB, against +3.9 on its own site. Each is counted in a sphere whose size follows the atom's shortest bond, so part of a change can come from that. The crystal's gap in r²SCAN is 2.48 eV, and the swap leaves 2.0 electrons in it, about 0.4 eV above the valence band. Further filled levels lie up to about 0.1 eV above the valence band.", "A learned potential (PET-OMat) gave DFT its first guesses, and found no other low minimum by pushing the atoms around this pair, leaving aside any in which it goes back. Also relaxed: Mn–Si (3.15 Å), 0.26 eV higher; Mn–Si (3.13 Å), 0.27 eV higher; Mn–Si (3.11 Å), 0.37 eV higher; Mn–Si (3.09 Å), 0.43 eV higher; Mn–Si (3.04 Å), 0.59 eV higher.", "The remaining notes are on the crystal's structure and ground state.", "The crystal lies 7 meV per atom above another structure of this formula, one from our own calculations in space group I-42d.", "Without a U, the gap in r²SCAN of a compound with moments on an open d shell can be several times too narrow."]}, "run_times": {"this_property": ["The learned potential PET-OMat, relaxations of a supercell with an antisite pair (128 atoms, 6 defect positions): 76 s on 16 vCPUs (AMD EPYC).", "r²SCAN relaxation in a fixed cell, 7 runs (128 atoms, 4 k-points, spin-polarised, 5 steps): 55 s to 2.4 min each on 16 vCPUs, summing to 10 min.", "r²SCAN single point, 8 runs (spin-polarised): from 14 s (16 atoms, 128 k-points) to 2.9 min (128 atoms, 16 k-points) on 16 vCPUs (Intel Xeon), summing to 8.6 min.", "r²SCAN single point (16 atoms, 32 k-points, spin-polarised): 12 s on 4 vCPUs (Intel Xeon).", "Together these used 5.4 vCPU-hours.", "Its runs, timed or not, include those on the perfect crystal."]}}